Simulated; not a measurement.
{"formula": "Nb3V", "space_group": "Fm-3m", "property": "magnetic moments under pressure", "method": {"name": "r²SCAN, from cells of slightly less and more volume with the shape and atoms relaxed, at 0 K", "program": "dft", "known_error": "In our tests of r²SCAN on three strongly magnetic metals, the net moment's fall with pressure was within 12% of the measured one in two of them, but three times too small in YFe₂, and in 29 crystals whose d ln m/d ln V was 1 or more, another meta-GGA found no magnetic order in half, and typically differed by a factor of two in the rest."}, "notes": ["The remaining notes are on the crystal's structure and ground state.", "r²SCAN can give a metal moments that are too large, or that the real one lacks, and can choose the wrong order."], "caution": "The crystal's structure or ground state is in some doubt; see the notes after the results.", "values": {"log_moment_slope_with_log_volume": 2.77, "hydrostatic_bulk_modulus_GPa": 155}, "structure": {"cell": {"a": 6.506}, "sites": [["Nb", "4a", 0, 0, 0], ["Nb", "8c", 0.25, 0.25, 0.25], ["V", "4b", 0.5, 0.5, 0.5]], "relaxed_in": "r²SCAN", "starting_structure": "a calculated one from the Open Quantum Materials Database"}, "ground_state": {"method": "r²SCAN", "program": "dft", "energy_above_hull_meV_per_atom": 57, "magnetic_order": "antiferromagnetic"}, "notes_on_the_results": {"notes": ["With 2% less and more volume (steps of 0.02 in ln V), and the shape and atoms relaxed, in the same magnetic order, the pressure changes by +3.20 and −3.00 GPa, which is a bulk modulus of 155 GPa.", "The integral of the spin density's size, which is 0.63 μB per atom, changes by −5.77% when squeezed and by +5.33% when stretched, so d ln m/d ln V is 2.77.", "The remaining notes are on the crystal's structure and ground state.", "In its magnetic order, a distortion strains the crystal by up to 1.1%, which is averaged out in the structure that is given."]}, "run_times": {"this_property": ["r²SCAN relaxation in a fixed cell, 5 runs (8 atoms, 864 k-points, spin-polarised): from 13 s (1 step) to 26 s (3 steps) on 16 vCPUs, summing to 97 s."]}}